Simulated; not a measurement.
{"formula": "BaHfF6", "space_group": "Cmme", "property": "point defect", "of": {"defect": "K on Ba's site"}, "method": {"name": "r²SCAN supercell at one k-point, searched from several starting structures in PBEsol, corrected for its size, and set against HSE06's band edges", "program": "VASP 6.6.1, with our DFT code for the band edges and the permittivity, and pydefect 0.10.1 for the correction", "known_error": "Twenty-four acceptors' levels were 0.26 eV from measured ones on average, and mostly too deep; formation energies were 0.5 eV off for Schottky and Frenkel pairs, nearly all in halides, and a like calculation of neutral oxygen vacancies was 0.8 eV off."}, "notes": ["Charges from +3 to −1 were calculated, in a supercell of 96 atoms whose images lie 10.9 Å apart. There, at one mean-value k-point, away from Γ, VASP relaxed 17 defect structures with PBEsol, and then, with r²SCAN, the best at each charge that the defect held. A relaxation stops, often at its first step in the second functional, once it is predicted to gain under 4 meV more in the first or 8 meV in the second, and that gain is counted. One that runs out of steps may have up to 50 meV left. The size correction (after Kumagai and Oba) uses a static permittivity of 8.2 to 13.3 by axis.", "The band edges are HSE06's, by our DFT code, 9.5 eV apart. Aligned by the mean electrostatic potential, HSE06's valence-band top lies 1.04 eV below r²SCAN's, and its conduction-band bottom 0.51 eV above r²SCAN's, whose gap is 7.98 eV with the supercell's settings. These values leave out spin–orbit coupling, which narrows the ground state's gap by 0.13 eV. Unless it is said below, a deep level stays put while those edges move, so its depth changes by that edge's shift.", "This K has no valence electron left to give once the defect's charge is −1, so at +1 the further holes are on the host's atoms. Only the nearest neighbours are listed, so longer bonds may be left out.", "The remaining notes are on the crystal's structure and ground state.", "The gap of a halide in r²SCAN is typically 25 to 35% too narrow, by our tests.", "With spin–orbit coupling a gap in r²SCAN is usually too narrow, so it needn't be nearer the real one than the gap without."], "caution": "Some of these results are doubtful; see the notes after them.", "structure": {"cell": {"a": 7.578, "b": 11.487, "c": 5.459}, "sites": [["Ba", "4g", 0, 0.25, 0.4375], ["Hf", "4a", 0.25, 0, 0], ["F", "8m", 0, 0.0656, 0.1571], ["F", "16o", 0.1922, 0.1259, 0.7525]], "relaxed_in": "r²SCAN", "starting_structure": "a calculated one from the Materials Project"}, "values": {"stable_charges": null, "transition_levels": null, "formation_energy_with_fermi_level_at_valence_band_top_eV": null, "formation_energy_with_fermi_level_in_mid_gap_eV": null}, "ground_state": {"method": "r²SCAN", "program": "our DFT code", "energy_above_hull_meV_per_atom": 9, "magnetic_order": "none"}, "notes_on_the_results": {"notes": ["The defect's levels aren't settled, since at a charge of −1 a run didn't finish or didn't settle.", "The study goes on without counting those runs of the defect, so none of the numbers below is settled. As the Fermi level rises through the gap, the defect's charge goes from +1 to 0, then −1. (+1/0) lies 0.27 eV above the valence-band top and 9.25 eV below the conduction-band bottom. (0/−1) lies 1.40 eV above the valence-band top and 8.12 eV below the conduction-band bottom.", "At a charge of −1, it has 10 F at 2.65 to 2.99 Å, where Ba had 10 F at 2.61 to 2.92 Å. At a charge of 0, with one unpaired electron and 83% of the atoms' spin on two F, it has 9 F at 2.54 to 2.96 Å, where Ba had 10 F at 2.61 to 2.92 Å (of which 1 F is now 3.44 Å away), and one F atom has moved 0.8 Å off its site. At a charge of +1, it has 9 F at 2.46 to 2.93 Å, where Ba had 10 F at 2.61 to 2.92 Å (of which 1 F is now 3.14 Å away), and lies 0.4 Å off the site, and one F atom has moved 1.0 Å off its site.", "Formation energy, not settled: −1.62 eV with the Fermi level in mid-gap (1.47 eV at the valence-band top and −6.38 eV at the conduction-band bottom), under the conditions of growth that favour the defect most, with chemical potentials, counted from the elements at 0 K, of −5.57 eV for K and −10.90 eV for Ba, in equilibrium with F₂ gas at 1000 K and 1 bar, solid Ba₂HfF₈ (structure by analogy), solid HfF₄ (structure by analogy) and solid KHfF₅ (structure by analogy). Where the energy is below zero, the defect would form until it had moved the Fermi level.", "At a charge of 0 the defect can capture an electron from the conduction-band bottom, which frees 8.12 eV. Its luminescence isn't settled, since its levels aren't, so these numbers are only for information. The atoms then move, by 7.3 amu^½ Å in mass-weighted distance, and give 2.76 eV to phonons, so the emission peaks at 5.37 eV. Of that relaxation, 0.51 eV is the correction for the cell's size, mostly for the ions' polarisation beyond it. The motion and its forces are only those within the cell. By the forces that set off that motion, the phonons' mean energy is 40 meV, and so the Huang–Rhys factor is 68. That makes the band 0.78 eV wide at half its height in the cold, and 0.97 eV at 300 K. The two states' parabolas cross 2.6 eV up, which is the classical barrier to capture without light. Any error in HSE06's gap passes into these energies.", "At a charge of −1 at least one starting structure didn't settle, or rearranged the whole cell, and is left out. (+1/0) lies inside r²SCAN's own valence band, and is in the gap only if it really stays put while that edge moves to HSE06's.", "The remaining notes are on the crystal's structure and ground state.", "The crystal lies 9 meV per atom above another structure of this formula, one built by analogy with a form of BaZrF₆, in space group P2_1/c."]}, "run_times": {"this_property": ["Our DFT code, r²SCAN single point (16 atoms, 48 k-points): 10 s on 4 vCPUs (AMD EPYC).", "Our DFT code, HSE06 single point with band energies (16 atoms, 36 k-points, bands at 4 k-points): 68 s on 16 vCPUs (AMD EPYC).", "Our DFT code, r²SCAN single point with band energies (16 atoms, 90 k-points, bands at 4 k-points): 14 s on 4 vCPUs (AMD EPYC).", "Our DFT code, r²SCAN DFPT Γ-point phonons, permittivity and Born charges with their ground state (16 atoms, 48 k-points, further k-points of its own for the field's response): 31 s on 16 vCPUs (AMD EPYC).", "pydefect, finite-size charge corrections, 18 runs: 2 to 3 s each on 4 vCPUs, summing to 42 s.", "Its runs, timed or not, include those on the perfect crystal, and any on an element, but not those behind its hull of competing phases."]}}